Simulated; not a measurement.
{"material": "amorphous La₀.₇Ta₀.₃O₁.₈ on GaN", "family": "amorphous insulators on GaN and silicon carbide", "design": {"channel": "GaN", "host": "La", "guest": "Ta", "share": 0.3, "nitrogen": 0}, "what": "one periodic stack of amorphous La₀.₇Ta₀.₃O₁.₈ and GaN(0001), with two interfaces", "formula": "Ga120La25Ta11H18N120O74", "method": "Quenched from the melt with the learned potential PET-MAD, and partly relaxed in r²SCAN with the channel's inner planes held. The barriers use this stack's line-up, HSE06 edges for the channel, and dielectric-dependent PBE0 edges for the vibrating glass. The channel is two mirrored halves, whose backs are capped with hydrogen and face each other across a gap.", "check_against_measurements": {"summary": "Barriers for holes were compared with 18 photoemission values from three groups, mostly of simple oxides on GaN. A change of insulator within one group's values was 0.63 eV off, against 1.03 eV for predicting no change, but among the metal oxides alone it was hardly better than predicting no change. Barriers for electrons failed the same check (1.6 eV off, no better than no change), and oxynitrides, the interface's own dipole and the other properties are unchecked.", "properties": {"barrier for holes": {"bar": "missed, with an error in a change of 0.63 eV, where 0.5 was allowed and predicting no change gives 1.03", "least_change_taken_as_resolved": "0.65 eV"}}, "failed": {"barrier for electrons": "an error in a change of 1.63 eV, against a bar of 0.50 and 1.60 for predicting no change"}}, "known_limit": "Against 12 measured cases on GaN and SiC, ten of this method's conduction edges were within about 0.8 eV, as often high as low. MgO's was about 3 eV too low, and that of an oxide of Al and Ti 1.5 eV too high. So a change in the barrier for electrons between insulators was no better than predicting none.", "caveats": ["By our own rule, a cell is partly crystallised if its cations' strongest Bragg peak is over half a perfect crystal's. Glassy ones have 0.15 to 0.4 of it, and some lie between.", "The hybrid's gaps of these glasses can miss those of real films by about 2 eV either way. Silica's is 9.9 eV against a measured 8.9 (Afanas'ev and Stesmans, 2000), and MgO's barriers on GaN are 2.3 eV for holes and 0.1 for electrons, against a measured 1.2 and 2.8 (Supardan and colleagues, 2019)."], "against_photoemission": "This very pair wasn't compared. In the check's La₂O₃ on GaN, the barrier for holes is 0.97 eV below one group's measured value. This design may miss by another amount.", "quench_ps": 13.8, "partly_crystallised": false, "strongest_bragg_peak_of_the_cations": 0.254, "barriers_ev": {"electrons": 1.964, "holes": 0.552}, "r2scan_gap_at_one_k_point_ev": 1.958, "largest_force_left_ev_angstrom": 0.103, "structure_from_learned_potential": {"lattice_angstrom": [[9.567, 5.524, 0.0], [-9.567, 5.524, 0.0], [0.0, 0.0, 47.891]], "sites_fractional": [["Ga", 0.999, 0.5019, 0.5858], ["Ga", 0.173, 0.838, 0.588], ["Ga", 0.9963, 0.9975, 0.5869], ["Ga", 0.1765, 0.3327, 0.5866], ["Ga", 0.3292, 0.662, 0.5861], ["Ga", 0.3303, 0.1643, 0.584], ["Ga", 0.5039, 0.5033, 0.5868], ["Ga", 0.6661, 0.8354, 0.5867], ["Ga", 0.5018, 0.9976, 0.5839], ["Ga", 0.6656, 0.3344, 0.579], ["Ga", 0.834, 0.6694, 0.579], ["Ga", 0.8432, 0.1735, 0.5863], ["N", 0.1649, 0.6697, 0.5729], ["N", 0.3371, 0.001, 0.5716], ["N", 0.1626, 0.1606, 0.5723], ["N", 0.3387, 0.5007, 0.5721], ["N", 0.4988, 0.8301, 0.5725], ["N", 0.4986, 0.3332, 0.5717], ["N", 0.6686, 0.6717, 0.5723], ["N", 0.8318, 0.0018, 0.5725], ["N", 0.6721, 0.1691, 0.5734], ["N", 0.8309, 0.5014, 0.5709], ["N", 0.0041, 0.8342, 0.5732], ["N", 0.0081, 0.3367, 0.5728], ["Ga", 0.167, 0.6678, 0.5321], ["Ga", 0.3332, 0.9996, 0.5313], ["Ga", 0.1654, 0.1662, 0.5316], ["Ga", 0.3334, 0.5, 0.5318], ["Ga", 0.4995, 0.8318, 0.5317], ["Ga", 0.4981, 0.3336, 0.5307], ["Ga", 0.6649, 0.6674, 0.531], ["Ga", 0.8331, 1.0, 0.5319], ["Ga", 0.6678, 0.1653, 0.5309], ["Ga", 0.8348, 0.5004, 0.5297], ["Ga", 0.0032, 0.8358, 0.5313], ["Ga", 0.0018, 0.3336, 0.532], ["N", 0.0, 0.5, 0.5183], ["N", 0.1667, 0.8333, 0.5183], ["N", 0.0, 0.0, 0.5183], ["N", 0.1667, 0.3333, 0.5183], ["N", 0.3333, 0.6667, 0.5183], ["N", 0.3333, 0.1667, 0.5183], ["N", 0.5, 0.5, 0.5183], ["N", 0.6667, 0.8333, 0.5183], ["N", 0.5, 0.0, 0.5183], ["N", 0.6667, 0.3333, 0.5183], ["N", 0.8333, 0.6667, 0.5183], ["N", 0.8333, 0.1667, 0.5183], ["Ga", 0.0, 0.5, 0.4774], ["Ga", 0.1667, 0.8333, 0.4774], ["Ga", 0.0, 0.0, 0.4774], ["Ga", 0.1667, 0.3333, 0.4774], ["Ga", 0.3333, 0.6667, 0.4774], ["Ga", 0.3333, 0.1667, 0.4774], ["Ga", 0.5, 0.5, 0.4774], ["Ga", 0.6667, 0.8333, 0.4774], ["Ga", 0.5, 0.0, 0.4774], ["Ga", 0.6667, 0.3333, 0.4774], ["Ga", 0.8333, 0.6667, 0.4774], ["Ga", 0.8333, 0.1667, 0.4774], ["N", 0.1667, 0.6667, 0.464], ["N", 0.3333, 1.0, 0.464], ["N", 0.1667, 0.1667, 0.464], ["N", 0.3333, 0.5, 0.464], ["N", 0.5, 0.8333, 0.464], ["N", 0.5, 0.3333, 0.464], ["N", 0.6667, 0.6667, 0.464], ["N", 0.8333, 1.0, 0.464], ["N", 0.6667, 0.1667, 0.464], ["N", 0.8333, 0.5, 0.464], ["N", 0.0, 0.8333, 0.464], ["N", 1.0, 0.3333, 0.464], ["Ga", 0.1667, 0.6667, 0.4232], ["Ga", 0.3333, 1.0, 0.4232], ["Ga", 0.1667, 0.1667, 0.4232], ["Ga", 0.3333, 0.5, 0.4232], ["Ga", 0.5, 0.8333, 0.4232], ["Ga", 0.5, 0.3333, 0.4232], ["Ga", 0.6667, 0.6667, 0.4232], ["Ga", 0.8333, 1.0, 0.4232], ["Ga", 0.6667, 0.1667, 0.4232], ["Ga", 0.8333, 0.5, 0.4232], ["Ga", 0.0, 0.8333, 0.4232], ["Ga", 1.0, 0.3333, 0.4232], ["N", 0.0, 0.5, 0.4098], ["N", 0.1667, 0.8333, 0.4098], ["N", 0.0, 0.0, 0.4098], ["N", 0.1667, 0.3333, 0.4098], ["N", 0.3333, 0.6667, 0.4098], ["N", 0.3333, 0.1667, 0.4098], ["N", 0.5, 0.5, 0.4098], ["N", 0.6667, 0.8333, 0.4098], ["N", 0.5, 0.0, 0.4098], ["N", 0.6667, 0.3333, 0.4098], ["N", 0.8333, 0.6667, 0.4098], ["N", 0.8333, 0.1667, 0.4098], ["Ga", 0.0, 0.5, 0.3689], ["Ga", 0.1667, 0.8333, 0.3689], ["Ga", 0.0, 0.0, 0.3689], ["Ga", 0.1667, 0.3333, 0.3689], ["Ga", 0.3333, 0.6667, 0.3689], ["Ga", 0.3333, 0.1667, 0.3689], ["Ga", 0.5, 0.5, 0.3689], ["Ga", 0.6667, 0.8333, 0.3689], ["Ga", 0.5, 0.0, 0.3689], ["Ga", 0.6667, 0.3333, 0.3689], ["Ga", 0.8333, 0.6667, 0.3689], ["Ga", 0.8333, 0.1667, 0.3689], ["N", 0.1667, 0.6667, 0.3556], ["N", 0.3333, 1.0, 0.3556], ["N", 0.1667, 0.1667, 0.3556], ["N", 0.3333, 0.5, 0.3556], ["N", 0.5, 0.8333, 0.3556], ["N", 0.5, 0.3333, 0.3556], ["N", 0.6667, 0.6667, 0.3556], ["N", 0.8333, 1.0, 0.3556], ["N", 0.6667, 0.1667, 0.3556], ["N", 0.8333, 0.5, 0.3556], ["N", 0.0, 0.8333, 0.3556], ["N", 1.0, 0.3333, 0.3556], ["H", 0.3333, 1.0, 0.3343], ["H", 0.1667, 0.1667, 0.3343], ["H", 0.3333, 0.5, 0.3343], ["H", 0.5, 0.8333, 0.3343], ["H", 0.6667, 0.6667, 0.3343], ["H", 0.6667, 0.1667, 0.3343], ["H", 0.8333, 0.5, 0.3343], ["H", 0.0, 0.8333, 0.3343], ["H", 1.0, 0.3333, 0.3343], ["Ga", 0.9932, 0.4925, 0.9989], ["Ga", 0.165, 0.8267, 0.9982], ["Ga", 0.0033, 0.9953, 0.0024], ["Ga", 0.1712, 0.3321, 0.0015], ["Ga", 0.3331, 0.6663, 0.9996], ["Ga", 0.3372, 0.1654, 0.9966], ["Ga", 0.5, 0.5064, 0.9984], ["Ga", 0.6688, 0.831, 0.0097], ["Ga", 0.5121, 0.9988, 0.9993], ["Ga", 0.6661, 0.3312, 0.0008], ["Ga", 0.8317, 0.6648, 0.9976], ["Ga", 0.8374, 0.1634, 0.0006], ["N", 0.1636, 0.6609, 0.0124], ["N", 0.3382, 0.9965, 0.0108], ["N", 0.1717, 0.1642, 0.0133], ["N", 0.3338, 0.5013, 0.0133], ["N", 0.5002, 0.8295, 0.0145], ["N", 0.4983, 0.3359, 0.0121], ["N", 0.6679, 0.6637, 0.0143], ["N", 0.8364, 0.9982, 0.0148], ["N", 0.6724, 0.1658, 0.0137], ["N", 0.8319, 0.5002, 0.0129], ["N", 0.0007, 0.8276, 0.0132], ["N", 0.0021, 0.3301, 0.0135], ["Ga", 0.1657, 0.6659, 0.0536], ["Ga", 0.3335, 0.9998, 0.0529], ["Ga", 0.1688, 0.1669, 0.0542], ["Ga", 0.3339, 0.5005, 0.0542], ["Ga", 0.4975, 0.833, 0.0556], ["Ga", 0.499, 0.3333, 0.0533], ["Ga", 0.667, 0.6631, 0.0553], ["Ga", 0.8358, 0.0023, 0.0559], ["Ga", 0.6673, 0.1667, 0.0544], ["Ga", 0.8336, 0.5004, 0.0538], ["Ga", 0.0001, 0.8314, 0.054], ["Ga", 0.0006, 0.3338, 0.0543], ["N", 0.0, 0.5, 0.0676], ["N", 0.1667, 0.8333, 0.0676], ["N", 0.0, 0.0, 0.0676], ["N", 0.1667, 0.3333, 0.0676], ["N", 0.3333, 0.6667, 0.0676], ["N", 0.3333, 0.1667, 0.0676], ["N", 0.5, 0.5, 0.0676], ["N", 0.6667, 0.8333, 0.0676], ["N", 0.5, 0.0, 0.0676], ["N", 0.6667, 0.3333, 0.0676], ["N", 0.8333, 0.6667, 0.0676], ["N", 0.8333, 0.1667, 0.0676], ["Ga", 0.0, 0.5, 0.1085], ["Ga", 0.1667, 0.8333, 0.1085], ["Ga", 0.0, 0.0, 0.1085], ["Ga", 0.1667, 0.3333, 0.1085], ["Ga", 0.3333, 0.6667, 0.1085], ["Ga", 0.3333, 0.1667, 0.1085], ["Ga", 0.5, 0.5, 0.1085], ["Ga", 0.6667, 0.8333, 0.1085], ["Ga", 0.5, 0.0, 0.1085], ["Ga", 0.6667, 0.3333, 0.1085], ["Ga", 0.8333, 0.6667, 0.1085], ["Ga", 0.8333, 0.1667, 0.1085], ["N", 0.1667, 0.6667, 0.1218], ["N", 0.3333, 1.0, 0.1218], ["N", 0.1667, 0.1667, 0.1218], ["N", 0.3333, 0.5, 0.1218], ["N", 0.5, 0.8333, 0.1218], ["N", 0.5, 0.3333, 0.1218], ["N", 0.6667, 0.6667, 0.1218], ["N", 0.8333, 1.0, 0.1218], ["N", 0.6667, 0.1667, 0.1218], ["N", 0.8333, 0.5, 0.1218], ["N", 0.0, 0.8333, 0.1218], ["N", 1.0, 0.3333, 0.1218], ["Ga", 0.1667, 0.6667, 0.1627], ["Ga", 0.3333, 1.0, 0.1627], ["Ga", 0.1667, 0.1667, 0.1627], ["Ga", 0.3333, 0.5, 0.1627], ["Ga", 0.5, 0.8333, 0.1627], ["Ga", 0.5, 0.3333, 0.1627], ["Ga", 0.6667, 0.6667, 0.1627], ["Ga", 0.8333, 1.0, 0.1627], ["Ga", 0.6667, 0.1667, 0.1627], ["Ga", 0.8333, 0.5, 0.1627], ["Ga", 0.0, 0.8333, 0.1627], ["Ga", 1.0, 0.3333, 0.1627], ["N", 0.0, 0.5, 0.1761], ["N", 0.1667, 0.8333, 0.1761], ["N", 0.0, 0.0, 0.1761], ["N", 0.1667, 0.3333, 0.1761], ["N", 0.3333, 0.6667, 0.1761], ["N", 0.3333, 0.1667, 0.1761], ["N", 0.5, 0.5, 0.1761], ["N", 0.6667, 0.8333, 0.1761], ["N", 0.5, 0.0, 0.1761], ["N", 0.6667, 0.3333, 0.1761], ["N", 0.8333, 0.6667, 0.1761], ["N", 0.8333, 0.1667, 0.1761], ["Ga", 0.0, 0.5, 0.2169], ["Ga", 0.1667, 0.8333, 0.2169], ["Ga", 0.0, 0.0, 0.2169], ["Ga", 0.1667, 0.3333, 0.2169], ["Ga", 0.3333, 0.6667, 0.2169], ["Ga", 0.3333, 0.1667, 0.2169], ["Ga", 0.5, 0.5, 0.2169], ["Ga", 0.6667, 0.8333, 0.2169], ["Ga", 0.5, 0.0, 0.2169], ["Ga", 0.6667, 0.3333, 0.2169], ["Ga", 0.8333, 0.6667, 0.2169], ["Ga", 0.8333, 0.1667, 0.2169], ["N", 0.1667, 0.6667, 0.2303], ["N", 0.3333, 1.0, 0.2303], ["N", 0.1667, 0.1667, 0.2303], ["N", 0.3333, 0.5, 0.2303], ["N", 0.5, 0.8333, 0.2303], ["N", 0.5, 0.3333, 0.2303], ["N", 0.6667, 0.6667, 0.2303], ["N", 0.8333, 1.0, 0.2303], ["N", 0.6667, 0.1667, 0.2303], ["N", 0.8333, 0.5, 0.2303], ["N", 0.0, 0.8333, 0.2303], ["N", 1.0, 0.3333, 0.2303], ["H", 0.3333, 1.0, 0.2516], ["H", 0.1667, 0.1667, 0.2516], ["H", 0.3333, 0.5, 0.2516], ["H", 0.5, 0.8333, 0.2516], ["H", 0.6667, 0.6667, 0.2516], ["H", 0.6667, 0.1667, 0.2516], ["H", 0.8333, 0.5, 0.2516], ["H", 0.0, 0.8333, 0.2516], ["H", 1.0, 0.3333, 0.2516], ["O", 0.6489, 0.3142, 0.7302], ["O", 0.0616, 0.0851, 0.9129], ["La", 0.4029, 0.3648, 0.6539], ["O", 0.2545, 0.6688, 0.8131], ["Ta", 0.0159, 0.5595, 0.7025], ["O", 0.3807, 0.5148, 0.8424], ["O", 0.7362, 0.4287, 0.9098], ["O", 0.661, 0.8463, 0.6256], ["O", 0.0626, 0.358, 0.7864], ["O", 0.2657, 0.9771, 0.8356], ["Ta", 0.1258, 0.007, 0.8226], ["La", 0.7052, 0.5241, 0.8044], ["O", 0.8123, 0.9182, 0.7647], ["O", 0.0637, 0.0887, 0.8484], ["La", 0.5302, 0.3819, 0.9359], ["O", 0.5913, 0.6949, 0.7179], ["O", 0.6071, 0.6742, 0.8954], ["Ta", 0.3984, 0.5656, 0.7138], ["O", 0.2067, 0.3304, 0.6241], ["La", 0.8618, 0.2561, 0.8244], ["O", 0.0983, 0.6377, 0.8965], ["O", 0.7173, 0.9687, 0.8926], ["La", 0.0473, 0.5955, 0.7877], ["O", 0.4121, 0.3427, 0.8887], ["O", 0.75, 0.3341, 0.7844], ["O", 0.9479, 0.9616, 0.6238], ["La", 0.2676, 0.6598, 0.8642], ["O", 0.207, 0.8909, 0.6251], ["O", 0.8943, 0.5134, 0.8258], ["La", 0.9824, 0.8214, 0.9319], ["O", 0.3345, 0.932, 0.6755], ["La", 0.7039, 0.5621, 0.7289], ["Ta", 0.0276, 0.1669, 0.9442], ["O", 0.8347, 0.5227, 0.6935], ["La", 0.3352, 0.2445, 0.7471], ["O", 0.9688, 0.4579, 0.9612], ["O", 0.4274, 0.8366, 0.9041], ["O", 0.4994, 0.7956, 0.7786], ["La", 0.3726, 0.9751, 0.9382], ["O", 0.3399, 0.5275, 0.6758], ["Ta", 0.5793, 0.0037, 0.8793], ["O", 0.2161, 0.0291, 0.7206], ["La", 0.7033, 0.238, 0.6891], ["O", 0.6852, 0.1628, 0.8563], ["O", 0.8019, 0.0025, 0.824], ["La", 0.4271, 0.7723, 0.6589], ["O", 0.0088, 0.2942, 0.9173], ["O", 0.5002, 0.9954, 0.6232], ["O", 0.9491, 0.4719, 0.6214], ["La", 0.8776, 0.5473, 0.8748], ["O", 0.0006, 0.0004, 0.9639], ["O", 0.1821, 0.0972, 0.788], ["O", 0.056, 0.504, 0.7391], ["Ta", 0.4909, 0.5171, 0.8729], ["La", 0.3389, 0.9021, 0.7288], ["La", 0.7678, 0.9578, 0.7168], ["O", 0.2782, 0.4668, 0.7449], ["O", 0.1769, 0.321, 0.9618], ["La", 0.0194, 0.8809, 0.7579], ["O", 0.8579, 0.1399, 0.9619], ["O", 0.6791, 0.9912, 0.6719], ["O", 0.3476, 0.6891, 0.9612], ["Ta", 0.8184, 0.0014, 0.6444], ["O", 0.3698, 0.7234, 0.7101], ["O", 0.8615, 0.6376, 0.7669], ["La", 0.7762, 0.2662, 0.9319], ["O", 0.3184, 0.5268, 0.8956], ["Ta", 0.6927, 0.8956, 0.7935], ["O", 0.4496, 0.416, 0.7091], ["La", 0.1577, 0.5426, 0.9339], ["O", 0.887, 0.8247, 0.7161], ["O", 0.9168, 0.7711, 0.884], ["O", 0.5493, 0.9821, 0.9619], ["Ta", 0.381, 0.0391, 0.6426], ["La", 0.5478, 0.7641, 0.9351], ["O", 0.093, 0.1942, 0.7372], ["O", 0.2007, 0.8271, 0.7717], ["O", 0.8601, 0.1681, 0.6258], ["La", 0.3949, 0.922, 0.8046], ["O", 0.5506, 0.1159, 0.9061], ["La", 0.0872, 0.4249, 0.6469], ["O", 0.6515, 0.5418, 0.8529], ["O", 0.1339, 0.6284, 0.6725], ["O", 0.3527, 0.1635, 0.958], ["O", 0.3408, 0.1684, 0.6224], ["O", 0.9719, 0.8386, 0.8135], ["Ta", 0.0428, 0.3233, 0.7487], ["O", 0.5452, 0.5049, 0.6231], ["O", 0.6466, 0.7222, 0.811], ["O", 0.8487, 0.2101, 0.7436], ["La", 0.1444, 0.2819, 0.8788], ["O", 0.6513, 0.3085, 0.9632], ["O", 0.083, 0.7458, 0.7169], ["Ta", 0.651, 0.1872, 0.7585], ["O", 0.4555, 0.1075, 0.7654], ["O", 0.6563, 0.0574, 0.7878], ["La", 0.7978, 0.8463, 0.8604], ["O", 0.1558, 0.8156, 0.9591], ["O", 0.3055, 0.6435, 0.6235], ["La", 0.3893, 0.568, 0.7941], ["O", 0.5167, 0.4563, 0.7721], ["O", 0.8152, 0.6838, 0.9602], ["O", 0.5091, 0.5482, 0.9607], ["O", 0.5106, 0.2097, 0.6628], ["O", 0.4784, 0.8799, 0.8486], ["O", 0.6002, 0.0518, 0.725], ["La", 0.0611, 0.8994, 0.6845], ["O", 0.9265, 0.0174, 0.6767], ["O", 0.9557, 0.3615, 0.6905], ["O", 0.0458, 0.385, 0.8547]]}, "structure_after_r2scan": {"lattice_angstrom": [[9.567, 5.524, 0.0], [-9.567, 5.524, 0.0], [0.0, 0.0, 47.891]], "sites_fractional": [["Ga", 0.9964, 0.5023, 0.5859], ["Ga", 0.1717, 0.8373, 0.5882], ["Ga", 0.9935, 0.9975, 0.5885], ["Ga", 0.1749, 0.333, 0.5872], ["Ga", 0.327, 0.6611, 0.5864], ["Ga", 0.3273, 0.1644, 0.5845], ["Ga", 0.5037, 0.5032, 0.5869], ["Ga", 0.6641, 0.8351, 0.5871], ["Ga", 0.4999, 0.9985, 0.5848], ["Ga", 0.6659, 0.3356, 0.5805], ["Ga", 0.8324, 0.6694, 0.5802], ["Ga", 0.8407, 0.173, 0.5868], ["N", 0.1631, 0.6692, 0.5726], ["N", 0.3359, 0.0022, 0.5717], ["N", 0.1598, 0.1606, 0.5725], ["N", 0.3378, 0.5002, 0.5722], ["N", 0.4966, 0.8308, 0.5728], ["N", 0.4974, 0.332, 0.572], ["N", 0.6676, 0.672, 0.5722], ["N", 0.8302, 0.0018, 0.5727], ["N", 0.6704, 0.1693, 0.5734], ["N", 0.8292, 0.5022, 0.5707], ["N", 0.0024, 0.835, 0.5737], ["N", 0.0063, 0.3368, 0.5731], ["Ga", 0.1667, 0.6677, 0.5322], ["Ga", 0.3333, 0.9999, 0.5316], ["Ga", 0.1647, 0.166, 0.5321], ["Ga", 0.3333, 0.4998, 0.532], ["Ga", 0.4992, 0.8321, 0.5321], ["Ga", 0.4982, 0.3332, 0.5311], ["Ga", 0.6652, 0.6676, 0.5313], ["Ga", 0.8331, 0.0001, 0.5323], ["Ga", 0.6676, 0.1655, 0.5314], ["Ga", 0.8343, 0.5005, 0.53], ["Ga", 0.0028, 0.8359, 0.5319], ["Ga", 0.0017, 0.3335, 0.5324], ["N", 0.0, 0.5, 0.5183], ["N", 0.1667, 0.8333, 0.5183], ["N", 0.0, 0.0, 0.5183], ["N", 0.1667, 0.3333, 0.5183], ["N", 0.3333, 0.6667, 0.5183], ["N", 0.3333, 0.1667, 0.5183], ["N", 0.5, 0.5, 0.5183], ["N", 0.6667, 0.8333, 0.5183], ["N", 0.5, 0.0, 0.5183], ["N", 0.6667, 0.3333, 0.5183], ["N", 0.8333, 0.6667, 0.5183], ["N", 0.8333, 0.1667, 0.5183], ["Ga", 0.0, 0.5, 0.4774], ["Ga", 0.1667, 0.8333, 0.4774], ["Ga", 0.0, 0.0, 0.4774], ["Ga", 0.1667, 0.3333, 0.4774], ["Ga", 0.3333, 0.6667, 0.4774], ["Ga", 0.3333, 0.1667, 0.4774], ["Ga", 0.5, 0.5, 0.4774], ["Ga", 0.6667, 0.8333, 0.4774], ["Ga", 0.5, 0.0, 0.4774], ["Ga", 0.6667, 0.3333, 0.4774], ["Ga", 0.8333, 0.6667, 0.4774], ["Ga", 0.8333, 0.1667, 0.4774], ["N", 0.1667, 0.6667, 0.464], ["N", 0.3333, 1.0, 0.464], ["N", 0.1667, 0.1667, 0.464], ["N", 0.3333, 0.5, 0.464], ["N", 0.5, 0.8333, 0.464], ["N", 0.5, 0.3333, 0.464], ["N", 0.6667, 0.6667, 0.464], ["N", 0.8333, 1.0, 0.464], ["N", 0.6667, 0.1667, 0.464], ["N", 0.8333, 0.5, 0.464], ["N", 0.0, 0.8333, 0.464], ["N", 1.0, 0.3333, 0.464], ["Ga", 0.1667, 0.6667, 0.4232], ["Ga", 0.3333, 1.0, 0.4232], ["Ga", 0.1667, 0.1667, 0.4232], ["Ga", 0.3333, 0.5, 0.4232], ["Ga", 0.5, 0.8333, 0.4232], ["Ga", 0.5, 0.3333, 0.4232], ["Ga", 0.6667, 0.6667, 0.4232], ["Ga", 0.8333, 1.0, 0.4232], ["Ga", 0.6667, 0.1667, 0.4232], ["Ga", 0.8333, 0.5, 0.4232], ["Ga", 0.0, 0.8333, 0.4232], ["Ga", 1.0, 0.3333, 0.4232], ["N", 0.0, 0.5, 0.4098], ["N", 0.1667, 0.8333, 0.4098], ["N", 0.0, 0.0, 0.4098], ["N", 0.1667, 0.3333, 0.4098], ["N", 0.3333, 0.6667, 0.4098], ["N", 0.3333, 0.1667, 0.4098], ["N", 0.5, 0.5, 0.4098], ["N", 0.6667, 0.8333, 0.4098], ["N", 0.5, 0.0, 0.4098], ["N", 0.6667, 0.3333, 0.4098], ["N", 0.8333, 0.6667, 0.4098], ["N", 0.8333, 0.1667, 0.4098], ["Ga", 0.0, 0.5, 0.3689], ["Ga", 0.1667, 0.8333, 0.3689], ["Ga", 0.0, 0.0, 0.3689], ["Ga", 0.1667, 0.3333, 0.3689], ["Ga", 0.3333, 0.6667, 0.3689], ["Ga", 0.3333, 0.1667, 0.3689], ["Ga", 0.5, 0.5, 0.3689], ["Ga", 0.6667, 0.8333, 0.3689], ["Ga", 0.5, 0.0, 0.3689], ["Ga", 0.6667, 0.3333, 0.3689], ["Ga", 0.8333, 0.6667, 0.3689], ["Ga", 0.8333, 0.1667, 0.3689], ["N", 0.1667, 0.6667, 0.3556], ["N", 0.3333, 1.0, 0.3556], ["N", 0.1667, 0.1667, 0.3556], ["N", 0.3333, 0.5, 0.3556], ["N", 0.5, 0.8333, 0.3556], ["N", 0.5, 0.3333, 0.3556], ["N", 0.6667, 0.6667, 0.3556], ["N", 0.8333, 1.0, 0.3556], ["N", 0.6667, 0.1667, 0.3556], ["N", 0.8333, 0.5, 0.3556], ["N", 0.0, 0.8333, 0.3556], ["N", 1.0, 0.3333, 0.3556], ["H", 0.3333, 1.0, 0.3343], ["H", 0.1667, 0.1667, 0.3343], ["H", 0.3333, 0.5, 0.3343], ["H", 0.5, 0.8333, 0.3343], ["H", 0.6667, 0.6667, 0.3343], ["H", 0.6667, 0.1667, 0.3343], ["H", 0.8333, 0.5, 0.3343], ["H", 0.0, 0.8333, 0.3343], ["H", 1.0, 0.3333, 0.3343], ["Ga", 0.9907, 0.4925, 0.9996], ["Ga", 0.1639, 0.8283, 0.9979], ["Ga", 0.0024, 0.9974, 0.0018], ["Ga", 0.1701, 0.3337, 0.0019], ["Ga", 0.329, 0.6643, 0.9999], ["Ga", 0.3361, 0.1707, 0.9974], ["Ga", 0.5001, 0.5091, 0.9981], ["Ga", 0.6682, 0.8318, 0.0084], ["Ga", 0.5089, 0.9992, 0.9987], ["Ga", 0.6644, 0.3319, 0.0001], ["Ga", 0.8323, 0.6667, 0.9977], ["Ga", 0.8363, 0.1652, 0.0002], ["N", 0.1614, 0.6621, 0.0128], ["N", 0.3371, 0.9991, 0.0109], ["N", 0.1697, 0.1656, 0.0139], ["N", 0.3337, 0.502, 0.0137], ["N", 0.4989, 0.8299, 0.014], ["N", 0.4989, 0.3389, 0.0125], ["N", 0.6683, 0.6657, 0.0144], ["N", 0.8351, 0.9994, 0.0146], ["N", 0.6705, 0.1658, 0.0134], ["N", 0.8293, 0.5004, 0.0132], ["N", 0.0007, 0.8304, 0.0133], ["N", 0.0007, 0.3307, 0.0139], ["Ga", 0.1652, 0.6661, 0.0535], ["Ga", 0.3334, 0.0001, 0.0526], ["Ga", 0.1683, 0.1669, 0.0542], ["Ga", 0.334, 0.5005, 0.0541], ["Ga", 0.4977, 0.8331, 0.055], ["Ga", 0.4993, 0.334, 0.0532], ["Ga", 0.6671, 0.6637, 0.0549], ["Ga", 0.8355, 0.0021, 0.0554], ["Ga", 0.6671, 0.1668, 0.0539], ["Ga", 0.8328, 0.5003, 0.0536], ["Ga", 0.0001, 0.8319, 0.0537], ["Ga", 0.0003, 0.3336, 0.0542], ["N", 0.0, 0.5, 0.0676], ["N", 0.1667, 0.8333, 0.0676], ["N", 0.0, 0.0, 0.0676], ["N", 0.1667, 0.3333, 0.0676], ["N", 0.3333, 0.6667, 0.0676], ["N", 0.3333, 0.1667, 0.0676], ["N", 0.5, 0.5, 0.0676], ["N", 0.6667, 0.8333, 0.0676], ["N", 0.5, 0.0, 0.0676], ["N", 0.6667, 0.3333, 0.0676], ["N", 0.8333, 0.6667, 0.0676], ["N", 0.8333, 0.1667, 0.0676], ["Ga", 0.0, 0.5, 0.1085], ["Ga", 0.1667, 0.8333, 0.1085], ["Ga", 0.0, 0.0, 0.1085], ["Ga", 0.1667, 0.3333, 0.1085], ["Ga", 0.3333, 0.6667, 0.1085], ["Ga", 0.3333, 0.1667, 0.1085], ["Ga", 0.5, 0.5, 0.1085], ["Ga", 0.6667, 0.8333, 0.1085], ["Ga", 0.5, 0.0, 0.1085], ["Ga", 0.6667, 0.3333, 0.1085], ["Ga", 0.8333, 0.6667, 0.1085], ["Ga", 0.8333, 0.1667, 0.1085], ["N", 0.1667, 0.6667, 0.1218], ["N", 0.3333, 1.0, 0.1218], ["N", 0.1667, 0.1667, 0.1218], ["N", 0.3333, 0.5, 0.1218], ["N", 0.5, 0.8333, 0.1218], ["N", 0.5, 0.3333, 0.1218], ["N", 0.6667, 0.6667, 0.1218], ["N", 0.8333, 1.0, 0.1218], ["N", 0.6667, 0.1667, 0.1218], ["N", 0.8333, 0.5, 0.1218], ["N", 0.0, 0.8333, 0.1218], ["N", 1.0, 0.3333, 0.1218], ["Ga", 0.1667, 0.6667, 0.1627], ["Ga", 0.3333, 1.0, 0.1627], ["Ga", 0.1667, 0.1667, 0.1627], ["Ga", 0.3333, 0.5, 0.1627], ["Ga", 0.5, 0.8333, 0.1627], ["Ga", 0.5, 0.3333, 0.1627], ["Ga", 0.6667, 0.6667, 0.1627], ["Ga", 0.8333, 1.0, 0.1627], ["Ga", 0.6667, 0.1667, 0.1627], ["Ga", 0.8333, 0.5, 0.1627], ["Ga", 0.0, 0.8333, 0.1627], ["Ga", 1.0, 0.3333, 0.1627], ["N", 0.0, 0.5, 0.1761], ["N", 0.1667, 0.8333, 0.1761], ["N", 0.0, 0.0, 0.1761], ["N", 0.1667, 0.3333, 0.1761], ["N", 0.3333, 0.6667, 0.1761], ["N", 0.3333, 0.1667, 0.1761], ["N", 0.5, 0.5, 0.1761], ["N", 0.6667, 0.8333, 0.1761], ["N", 0.5, 0.0, 0.1761], ["N", 0.6667, 0.3333, 0.1761], ["N", 0.8333, 0.6667, 0.1761], ["N", 0.8333, 0.1667, 0.1761], ["Ga", 0.0, 0.5, 0.2169], ["Ga", 0.1667, 0.8333, 0.2169], ["Ga", 0.0, 0.0, 0.2169], ["Ga", 0.1667, 0.3333, 0.2169], ["Ga", 0.3333, 0.6667, 0.2169], ["Ga", 0.3333, 0.1667, 0.2169], ["Ga", 0.5, 0.5, 0.2169], ["Ga", 0.6667, 0.8333, 0.2169], ["Ga", 0.5, 0.0, 0.2169], ["Ga", 0.6667, 0.3333, 0.2169], ["Ga", 0.8333, 0.6667, 0.2169], ["Ga", 0.8333, 0.1667, 0.2169], ["N", 0.1667, 0.6667, 0.2303], ["N", 0.3333, 1.0, 0.2303], ["N", 0.1667, 0.1667, 0.2303], ["N", 0.3333, 0.5, 0.2303], ["N", 0.5, 0.8333, 0.2303], ["N", 0.5, 0.3333, 0.2303], ["N", 0.6667, 0.6667, 0.2303], ["N", 0.8333, 1.0, 0.2303], ["N", 0.6667, 0.1667, 0.2303], ["N", 0.8333, 0.5, 0.2303], ["N", 0.0, 0.8333, 0.2303], ["N", 1.0, 0.3333, 0.2303], ["H", 0.3333, 1.0, 0.2516], ["H", 0.1667, 0.1667, 0.2516], ["H", 0.3333, 0.5, 0.2516], ["H", 0.5, 0.8333, 0.2516], ["H", 0.6667, 0.6667, 0.2516], ["H", 0.6667, 0.1667, 0.2516], ["H", 0.8333, 0.5, 0.2516], ["H", 0.0, 0.8333, 0.2516], ["H", 1.0, 0.3333, 0.2516], ["O", 0.6361, 0.3272, 0.7297], ["O", 0.0692, 0.1049, 0.913], ["La", 0.4011, 0.3733, 0.6539], ["O", 0.2358, 0.6873, 0.8135], ["Ta", 0.0122, 0.5652, 0.7021], ["O", 0.3479, 0.5182, 0.8429], ["O", 0.7419, 0.4417, 0.9109], ["O", 0.6546, 0.8424, 0.6255], ["O", 0.056, 0.3846, 0.789], ["O", 0.2131, 0.9092, 0.8459], ["Ta", 0.0975, 0.9753, 0.8323], ["La", 0.6962, 0.562, 0.8061], ["O", 0.7879, 0.9298, 0.7664], ["O", 0.0454, 0.0805, 0.854], ["La", 0.5339, 0.393, 0.9345], ["O", 0.584, 0.6994, 0.7189], ["O", 0.5913, 0.7087, 0.8937], ["Ta", 0.3909, 0.5708, 0.7139], ["O", 0.202, 0.3322, 0.6247], ["La", 0.8296, 0.275, 0.8248], ["O", 0.0794, 0.6729, 0.8985], ["O", 0.7126, 0.0237, 0.8908], ["La", 0.0288, 0.6081, 0.7866], ["O", 0.3991, 0.373, 0.891], ["O", 0.7414, 0.3606, 0.7826], ["O", 0.9425, 0.9652, 0.6252], ["La", 0.2522, 0.7025, 0.8642], ["O", 0.2087, 0.8857, 0.625], ["O", 0.8779, 0.5312, 0.8256], ["La", 0.9792, 0.8267, 0.9305], ["O", 0.3212, 0.9463, 0.6764], ["La", 0.7076, 0.5792, 0.7301], ["Ta", 0.0295, 0.1785, 0.9442], ["O", 0.8313, 0.5313, 0.6938], ["La", 0.3445, 0.2663, 0.749], ["O", 0.9564, 0.455, 0.9626], ["O", 0.4119, 0.8675, 0.9023], ["O", 0.4777, 0.8227, 0.7793], ["La", 0.3641, 0.999, 0.938], ["O", 0.3336, 0.5321, 0.6758], ["Ta", 0.5596, 0.0324, 0.8777], ["O", 0.2046, 0.0412, 0.7227], ["La", 0.6965, 0.2513, 0.6893], ["O", 0.6342, 0.1836, 0.8522], ["O", 0.7884, 0.0285, 0.8245], ["La", 0.3989, 0.7717, 0.6598], ["O", 0.0076, 0.3081, 0.9187], ["O", 0.4982, 0.0043, 0.6239], ["O", 0.9374, 0.4704, 0.6211], ["La", 0.8614, 0.5677, 0.874], ["O", 0.0003, 0.0083, 0.9637], ["O", 0.1916, 0.0709, 0.8004], ["O", 0.0447, 0.5073, 0.7388], ["Ta", 0.4667, 0.5419, 0.8734], ["La", 0.3286, 0.9128, 0.7301], ["La", 0.7415, 0.9528, 0.7176], ["O", 0.2642, 0.47, 0.744], ["O", 0.176, 0.3264, 0.9631], ["La", 0.0126, 0.9165, 0.7623], ["O", 0.8533, 0.1426, 0.9618], ["O", 0.6599, 0.9837, 0.6714], ["O", 0.3279, 0.6755, 0.9618], ["Ta", 0.8044, 0.9996, 0.6452], ["O", 0.3677, 0.7335, 0.7105], ["O", 0.8559, 0.6667, 0.7684], ["La", 0.7698, 0.2649, 0.9307], ["O", 0.3095, 0.5641, 0.8964], ["Ta", 0.6712, 0.9189, 0.7949], ["O", 0.4414, 0.4218, 0.7095], ["La", 0.1355, 0.5608, 0.9331], ["O", 0.8808, 0.8389, 0.7196], ["O", 0.8966, 0.7912, 0.8845], ["O", 0.5324, 0.9769, 0.961], ["Ta", 0.3746, 0.0458, 0.6426], ["La", 0.5172, 0.7675, 0.9338], ["O", 0.0897, 0.1928, 0.7502], ["O", 0.1849, 0.8399, 0.7714], ["O", 0.8501, 0.1672, 0.6261], ["La", 0.3702, 0.9452, 0.8053], ["O", 0.5351, 0.1446, 0.906], ["La", 0.0774, 0.424, 0.6468], ["O", 0.631, 0.5637, 0.8545], ["O", 0.1352, 0.6293, 0.672], ["O", 0.3474, 0.1794, 0.9592], ["O", 0.322, 0.1654, 0.6231], ["O", 0.9297, 0.8327, 0.8187], ["Ta", 0.0398, 0.332, 0.7525], ["O", 0.5497, 0.5033, 0.6228], ["O", 0.6184, 0.7451, 0.8134], ["O", 0.8447, 0.2238, 0.7467], ["La", 0.1248, 0.298, 0.8776], ["O", 0.6407, 0.3015, 0.9629], ["O", 0.0804, 0.7516, 0.7155], ["Ta", 0.6463, 0.2059, 0.7585], ["O", 0.4471, 0.124, 0.765], ["O", 0.6402, 0.0827, 0.7898], ["La", 0.7747, 0.8689, 0.8609], ["O", 0.1552, 0.8189, 0.9593], ["O", 0.2937, 0.636, 0.6231], ["La", 0.3713, 0.5931, 0.7956], ["O", 0.5076, 0.4778, 0.7733], ["O", 0.8214, 0.6873, 0.9605], ["O", 0.5134, 0.5568, 0.9609], ["O", 0.5065, 0.2196, 0.6615], ["O", 0.4726, 0.8972, 0.8474], ["O", 0.5972, 0.0692, 0.7251], ["La", 0.0529, 0.9121, 0.6874], ["O", 0.9105, 0.0208, 0.678], ["O", 0.946, 0.3654, 0.6893], ["O", 0.9977, 0.3823, 0.8587]]}, "definitions": "The barrier for holes is the channel's valence edge less the insulator's, and that for electrons is the insulator's conduction edge less the channel's. By our own rule, the glass's valence edge passes over one filled level for every 20 anions, which in oxides usually puts it 0.2 to 0.7 eV under the highest, and with nitrogen can put it further. Its conduction edge passes over up to as many empty levels that are spread over fewer than ten atoms.", "run_times": ["r²SCAN and HSE06 on the channel's crystal (4 atoms): 11 s on 16 vCPUs (Intel Xeon).", "melt, quench and vibrations of the glass with PET-MAD, 6 runs (95 atoms): 2,157 to 3,503 s each on 4 vCPUs (AMD EPYC).", "r²SCAN relaxation of the glass in the DFT code, 6 runs (95 atoms): 153 to 1,189 s each on 16 vCPUs (AMD EPYC, Intel Xeon).", "levels of the glass in the DFT code, once with HSE06 and twice with dielectric-dependent PBE0, 6 runs (95 atoms): 379 to 467 s each on 16 vCPUs (AMD EPYC, Intel Xeon).", "melt and quench of the insulator on the channel with PET-MAD, 10 runs (278 atoms): 1,157 to 1,548 s each on 16 vCPUs (AMD EPYC).", "r²SCAN relaxation of the stack in the DFT code, 10 runs (368 atoms): 582 to 1,525 s each on 16 vCPUs (Intel Xeon)."]}